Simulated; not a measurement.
{"formula": "C13H9F2NO", "space_group": "P-1", "property": "band gap", "method": {"name": "HSE06, without phonons or spin–orbit coupling, but for the values that name the coupling", "program": "dft", "known_error": "In our tests on crystals of molecules or rare-gas atoms, HSE06's gap was 2 to 4.6 eV narrower than our G₀W₀'s and 3.8 narrower than one measured band gap, though 0.3 above one edge of absorption."}, "notes": ["Coordinates of k are in the reciprocal axes of the conventional cell."], "structure": {"cell": {"a": 5.408, "b": 7.295, "c": 12.86, "alpha": 107.83, "beta": 99.84, "gamma": 89.9}, "sites": [["C", "2i", 0.028, 0.2226, 0.1334], ["C", "2i", 0.0782, 0.6871, 0.6862], ["C", "2i", 0.1377, 0.6952, 0.7969], ["C", "2i", 0.1448, 0.2402, 0.3536], ["C", "2i", 0.2118, 0.1849, 0.6796], ["C", "2i", 0.2234, 0.1901, 0.7892], ["C", "2i", 0.249, 0.1481, 0.1702], ["C", "2i", 0.3081, 0.1569, 0.2811], ["C", "2i", 0.3631, 0.6451, 0.1626], ["C", "2i", 0.376, 0.6543, 0.2726], ["C", "2i", 0.4125, 0.2617, 0.6478], ["C", "2i", 0.4185, 0.2547, 0.5315], ["C", "2i", 0.4358, 0.2755, 0.8656], ["H", "2i", 0.0468, 0.1163, 0.6191], ["H", "2i", 0.0355, 0.2671, 0.5026], ["H", "2i", 0.0726, 0.1278, 0.8153], ["H", "2i", 0.2079, 0.6279, 0.6304], ["H", "2i", 0.2019, 0.5787, 0.0996], ["H", "2i", 0.2222, 0.5944, 0.298], ["H", "2i", 0.3091, 0.6381, 0.8284], ["H", "2i", 0.3718, 0.0828, 0.1124], ["H", "2i", 0.4789, 0.0979, 0.3108], ["O", "2i", 0.3805, 0.7421, 0.5013], ["N", "2i", 0.1896, 0.247, 0.4658], ["F", "2i", 0.0276, 0.7845, 0.9744], ["F", "2i", 0.448, 0.2804, 0.9719]], "relaxed_in": "r²SCAN+rVV10", "starting_structure": "a measured one from the Crystallography Open Database"}, "values": {"band_gap_eV": 4.09, "gap_type": "indirect", "valence_top_at": "zone-boundary point k = (0, 0, 0.5)", "conduction_bottom_at": "zone-boundary point k = (0.5, 0.5, −0.5)", "least_direct_gap_eV": 4.17, "least_direct_gap_at": "zone-boundary point k = (0, 0, 0.5)", "band_gap_with_spin_orbit_eV": 4.09}, "ground_state": {"method": "r²SCAN+rVV10", "program": "dft", "energy_above_hull_meV_per_atom": 257, "band_gap_eV": 3.31, "magnetic_order": "none"}, "notes_on_the_results": {"notes": ["Spin–orbit coupling doesn't change the gap in r²SCAN on this structure, and so is taken not to change HSE06's.", "The remaining notes are on the crystal's structure and ground state.", "Its volume ends 8% smaller than in the measured structure from which it began. The calculation leaves out thermal and zero-point expansion."]}, "run_times": {"this_property": ["HSE06 single point with band energies (52 atoms, 12 k-points, bands at 5 k-points): 20 s on 16 vCPUs (AMD EPYC).", "r²SCAN single point, 2 runs (52 atoms): 9 s (24 k-points) and 17 s (96 k-points) on 16 vCPUs (AMD EPYC).", "r²SCAN single point with band energies, 3 runs (52 atoms, 24 k-points): from 7 s (bands at 15 k-points) to 25 s (bands at 110 k-points) on 16 vCPUs (AMD EPYC), summing to 45 s.", "r²SCAN+SOC single point with band energies (52 atoms, 24 k-points, with a search for the band edges over many further k-points): 20 s on 16 vCPUs (AMD EPYC).", "Together these used 30 vCPU-minutes.", "Of these, the runs added for a study of the band edges with spin–orbit coupling (methods run: r²SCAN, r²SCAN+SOC) used 24 vCPU-minutes.", "A calculation may also rest on runs that weren't added for it."]}}